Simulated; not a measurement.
{"formula": "TbNi4Si", "space_group": "Cmmm", "property": "Bader charges", "method": {"name": "r²SCAN, with Bader's analysis of the density", "program": "our DFT code", "known_error": "In our tests on ten compounds of lanthanides with 4f in the core, our DFT code's charge on the lanthanide was 0.03 to 0.08 e higher than VASP's, and no other element's differed by more."}, "notes": ["A Bader charge is not an oxidation state: in a salt it's usually smaller, and in an alloy it also counts how the atoms share the space.", "Our own script averages the atoms' charges, and gives any maximum of the density on a bond between two like atoms of a non-metal or metalloid to those atoms.", "Electrons between the atoms, as in an electride, count as an atom's unless the density has a maximum there.", "The remaining notes are on the crystal's structure and ground state.", "Tb is calculated as trivalent, with its 4f electrons held in the core, so their moment and levels are left out. Its PAW file is pslibrary's, regenerated with an added f projector that was set by agreement with VASP."], "values": {"mean_charges_e": {"Tb": 1.59, "Ni": -0.42, "Si": 0.07}, "mean_basin_volumes_Å3": {"Tb": 15.3, "Ni": 12.8, "Si": 13.2}}, "structure": {"cell": {"a": 5.024, "b": 8.106, "c": 3.917}, "sites": [["Tb", "2a", 0, 0, 0], ["Ni", "4f", 0.25, 0.25, 0.5], ["Ni", "4i", 0, 0.3412, 0], ["Si", "2c", 0.5, 0, 0.5]], "relaxed_in": "r²SCAN", "starting_structure": "a calculated one from the Materials Project"}, "ground_state": {"method": "r²SCAN", "program": "our DFT code", "energy_above_hull_meV_per_atom": 0, "magnetic_order_without_4f_moments": "none"}, "run_times": {"this_property": ["Our DFT code, r²SCAN single point with Bader charges (6 atoms, 1,080 k-points): 34 s on 4 vCPUs (AMD EPYC)."]}}